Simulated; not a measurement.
{"formula": "Gd3RhAl3Ge2", "space_group": "P-62m", "property": "plasma frequency and Fermi velocity", "method": {"name": "r²SCAN", "program": "The DFT code and BoltzTraP2 26.3.1", "known_error": "In our tests on 28 metals, its plasma frequencies missed the measured ones by 13% in the median and were mostly too high, most of all in the magnets Fe and FeSn, at 1.7 and 2.6 times the measured."}, "notes": ["BoltzTraP2 interpolated the bands from 126 irreducible k-points. The sums over the Fermi surface are at 300 K, without spin–orbit coupling. The plasma frequency is Drude's, unscreened. All electrons are taken to have one mean free path λ, which isn't calculated. Correlations that make electrons heavier are left out.", "These are the figures of the magnetic order that is given, and can change much with that order.", "The remaining notes are on the crystal's structure and ground state.", "r²SCAN can choose the wrong magnetic order in a metal."], "caution": "The crystal's structure or ground state is in some doubt; see the notes after the results.", "values": {"plasma_frequency_eV": 2.44, "rms_fermi_velocity_1e5_m_per_s": 3.92, "resistivity_times_mean_free_path_1e-16_ohm_m2": 35.0, "lowest_plasma_frequency_eV": 2.4, "highest_plasma_frequency_eV": 2.53, "resistivity_times_mean_free_path_along_best_axis_1e-16_ohm_m2": 28.3, "resistivity_times_mean_free_path_along_worst_axis_1e-16_ohm_m2": 39.8, "spin_polarisation_of_current_percent": 52}, "structure": {"cell": {"a": 7.005, "c": 4.257}, "sites": [["Gd", "3f", 0.4126, 0, 0], ["Rh", "1a", 0, 0, 0], ["Al", "3g", 0.7727, 0, 0.5], ["Ge", "2d", "1/3", "2/3", 0.5]], "relaxed_in": "r²SCAN", "starting_structure": "a calculated one from the Open Quantum Materials Database"}, "ground_state": {"method": "r²SCAN", "program": "dft", "energy_above_hull_meV_per_atom": 0, "magnetic_order": "ferromagnetic", "kind_of_order_is_decided_in_this_method": false}, "notes_on_the_results": {"notes": ["The plasma frequency is 2.40 eV in the ab plane and 2.53 along c, with a root mean square of 2.44.", "The resistivity times λ is 39.8 × 10⁻¹⁶ Ω m² in the ab plane and 28.3 along c, with a harmonic mean of 35.0.", "The mean plasma frequency is 2.13 eV for the majority spin and 1.20 eV for the minority spin, which add in squares. In these sums the two spins have 0.17 and 0.13 states per eV and atom, with root-mean-square velocities of 4.52 and 2.93 × 10⁵ m/s. With one relaxation time, the current's spin polarisation is 52%, in favour of the majority spin.", "The remaining notes are on the crystal's structure and ground state.", "The magnetic order is undecided, since the lowest states are too close to rank with confidence."]}, "run_times": {"this_property": ["r²SCAN single point with band energies, 3 runs (9 atoms, 576 k-points, spin-polarised): from 20 s (bands at 48 k-points) to 42 s (bands at 126 k-points) on 16 vCPUs, summing to 87 s.", "BoltzTraP2, band interpolation and Boltzmann transport, 2 runs (9 atoms): 7 s (11 bands, 126 irreducible k-points) and 8 s (12 bands, 48 irreducible k-points) on 4 vCPUs (AMD EPYC).", "Together these used 24 vCPU-minutes."]}}